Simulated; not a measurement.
{"formula": "Rb2BaCr2O8", "space_group": "R-3m", "property": "spin–orbit splittings at the band edges", "method": {"name": "r²SCAN with spin–orbit coupling", "program": "dft", "known_error": "In our tests on 11 semiconductors with no atom heavier than tellurium, r²SCAN's split-off energies were typically 5% under the measured ones (in Carrier and Wei, arXiv:cond-mat/0403409), while its gaps are usually too narrow, and its spin splittings have had only one test against measurement (Sakano et al., arXiv:1205.3005)."}, "notes": ["The bands, and so the gap, were made self-consistent with spin–orbit coupling, with no atom moved.", "The crystal has an inversion, which with time reversal keeps every level twofold, so no band's spins are split.", "Coordinates of k are in the reciprocal axes of the conventional cell.", "The remaining notes are on the crystal's structure and ground state.", "In a chromate or an alkali metal's vanadate, the gap in r²SCAN can be too wide, as four were by 15 to 23% in our tests."], "structure": {"cell": {"a": 5.788, "c": 22.318}, "sites": [["Rb", "6c", 0, 0, 0.2007], ["Ba", "3a", 0, 0, 0], ["Cr", "6c", 0, 0, 0.4027], ["O", "6c", 0, 0, 0.3295], ["O", "18h", 0.1548, 0.8452, 0.5731]], "relaxed_in": "r²SCAN", "starting_structure": "a calculated one from the Materials Cloud three-dimensional crystals database, as copied in the data set Massive Atomic Diversity"}, "values": {"r²SCAN_gap_without_the_coupling_eV": 3.31, "r²SCAN_gap_with_the_coupling_eV": 3.31, "valence_top_at": "Γ", "conduction_bottom_at": "zone-boundary point k = (0.5, 0, 0.5)", "valence_spin_splitting_meV": 0, "valence_spin_splitting_coefficient_α_eV_Å": 0, "conduction_spin_splitting_meV": 0, "conduction_spin_splitting_coefficient_α_eV_Å": 0}, "ground_state": {"method": "r²SCAN", "program": "dft", "energy_above_hull_meV_per_atom": 0, "magnetic_order": "none"}, "notes_on_the_results": {"notes": ["Without the coupling, neither edge is a threefold level that lies clear of the other bands, so no split-off energy is given."]}, "run_times": {"this_property": ["r²SCAN+SOC single point with band energies (13 atoms, 49 k-points, with a search for the band edges over many further k-points): 12 s on 16 vCPUs (AMD EPYC)."]}}